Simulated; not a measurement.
{"formula": "UTeO5", "space_group": "Pbcm", "property": "effective masses", "method": {"name": "r²SCAN+rVV10 without spin–orbit coupling or phonons, as the bare bands' conductivity masses, averaged over each edge's carriers at 300 K", "program": "The DFT code and BoltzTraP2 26.3.1"}, "notes": ["The layers lie in the bc plane.", "A carrier's mass is the harmonic mean over directions.", "The distance to the next band is the least at one k-point, among the states within 0.1 eV of the edge.", "Values are capped at 50 mₑ. A heavier mass is only rough, and the interpolation's noise can make it far too light.", "In reality an actinide's 5f bands are much changed by spin–orbit coupling and by correlation, which are left out, so the figures for any edge that is made of them are only a rough guide.", "Coordinates of k are in the reciprocal axes of the conventional cell.", "The remaining notes are on the crystal's structure and ground state.", "Where empty 5f levels set the gap, that in r²SCAN+rVV10 can be far narrower than a hybrid functional's, and we haven't tested it against measurement.", "With spin–orbit coupling a gap in r²SCAN+rVV10 is usually too narrow, so it needn't be nearer the real one than the gap without."], "caution": "Some of these results are doubtful; see the notes after them.", "structure": {"cell": {"a": 5.258, "b": 10.119, "c": 7.801}, "sites": [["U", "4d", 0.03, 0.0132, 0.25], ["Te", "4c", 0.3775, 0.25, 0], ["O", "4d", 0.2485, 0.6142, 0.25], ["O", "4d", 0.2663, 0.216, 0.25], ["O", "4d", 0.3136, 0.9124, 0.25], ["O", "8e", 0.1532, 0.1026, 0.5212]], "relaxed_in": "r²SCAN+rVV10", "starting_structure": "a measured one from the Crystallography Open Database"}, "values": {"electron_mass_mₑ": 10, "electron_masses_by_direction_mₑ": {"along c": 4.2, "along b": 18, "along a": "over 50"}, "electron_mass_within_layers_mₑ": 6.8, "electron_density_of_states_mass_mₑ": 14, "effective_density_of_conduction_states_at_300_K_per_cm3": 1.3e+21, "conduction_bottom_at": "zone-boundary point k = (0.5, 0, 0)", "distance_to_the_next_conduction_band_eV": 0.0, "hole_mass_mₑ": 3.0, "hole_masses_by_direction_mₑ": {"along c": 1.6, "along b": 4.9, "along a": 5.9}, "hole_mass_within_layers_mₑ": 2.4, "hole_density_of_states_mass_mₑ": 7.6, "effective_density_of_valence_states_at_300_K_per_cm3": 5.2e+20, "valence_top_at": "near k = (0.47, 0.11, 0.42)", "distance_to_the_next_valence_band_eV": 0.0}, "ground_state": {"method": "r²SCAN+rVV10", "program": "dft", "energy_above_hull_meV_per_atom": 0, "magnetic_order": "none"}, "notes_on_the_results": {"notes": ["Electrons, whose edge lies at the zone-boundary point k = (0.5, 0, 0): 4.18 mₑ along c, 17.6 along b and 540 along a, with a harmonic mean of 10.1. Within the layers the mass runs from 4.18 mₑ along c to 17.6 along b, with a harmonic mean of 6.76. Their density-of-states mass, with all bands and valleys, is 14.2 mₑ. At the edge's own wavevector, the next band lies 0.08 eV higher. Among the states within 0.1 eV of the edge, that vertical distance falls to zero."], "on_the_method": {"known_error": "We have no test on bands as narrow as its electrons', whose masses depend strongly on the functional, and whose real carriers often hop as small polarons."}}, "run_times": {"this_property": ["r²SCAN+rVV10 single point with band energies, 6 runs (28 atoms, 24 k-points): from 26 s (bands at 30 k-points) to 81 s (bands at 320 k-points) on 16 vCPUs (AMD EPYC), summing to 5.6 min.", "r²SCAN+rVV10 single point with band energies (28 atoms, 24 k-points, bands at 2 k-points): 52 s on 4 vCPUs (AMD EPYC).", "BoltzTraP2, band interpolation and Boltzmann transport (28 atoms, 20 bands, 528 irreducible k-points): 16 s on 4 vCPUs (Intel Xeon).", "Together these used 94 vCPU-minutes."]}}